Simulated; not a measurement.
{"formula": "CaMgB2O5", "space_group": "P2_1/c", "property": "orbital make-up of the electronic states", "method": {"name": "r²SCAN, with Löwdin's projections of the states", "program": "our DFT code", "known_error": "In our tests on 61 crystals, our DFT code and VASP agreed within 0.05 eV on a centre and 1 point on a share nine times in ten, but another choice of orbitals often changes a share by 10 to 60% of itself, and typically moves a centre by 0.1 eV, or by 0.3 for an early metal's d and 0.7 for a metal's p."}, "notes": ["Our DFT code projects the states on free atoms' orbitals, made orthogonal by Löwdin's method, and our own script averages over energy, so counts and shares are approximate.", "A shell's centre is the mean energy of the middle 80% of its filled states, over all its element's atoms, and its marks are the means around their 10% and 90% points. Its count includes its share of the bonds, so a formally empty shell has one too.", "What a shell has below the lowest energy that is counted, as in the 2s bands of N, O and F, is left out, so its count can be short.", "Energies are from the valence-band top, and states are counted down to −12 eV. A shell may have gaps between its marks, so its centre is a mean and needn't be a level. Weight in a distant band can pull a mark far out, and the centre too.", "The shares of the highest filled and the lowest empty state are means over any states that are degenerate with them. Those within 0.3 eV can differ, since a flatter band nearby can outweigh that state.", "The empty d shell of Ca is projected on for the shares, and not for the counts.", "The d shell of Ca is wide enough to take in part of the neighbours' states, so its weight in the filled states can be too high.", "The remaining notes are on the crystal's structure and ground state.", "The gap in r²SCAN is typically 20 to 30% too narrow, by our tests."], "caution": "Some of these results are doubtful; see the notes after them.", "structure": {"cell": {"a": 12.314, "b": 11.057, "c": 5.485, "beta": 101.57}, "sites": [["Ca", "4e", 0.0904, 0.127, 0.1541], ["Ca", "4e", 0.4067, 0.6185, 0.3708], ["Mg", "4e", 0.2376, 0.6277, 0.748], ["Mg", "4e", 0.2638, 0.1275, 0.7539], ["B", "4e", 0.011, 0.6199, 0.8525], ["B", "4e", 0.174, 0.6246, 0.2019], ["B", "4e", 0.3271, 0.1171, 0.2894], ["B", "4e", 0.4909, 0.1243, 0.6267], ["O", "4e", 0.0582, 0.6287, 0.1098], ["O", "4e", 0.07, 0.5827, 0.6836], ["O", "4e", 0.0957, 0.1578, 0.7143], ["O", "4e", 0.2186, 0.6984, 0.394], ["O", "4e", 0.2394, 0.5495, 0.0966], ["O", "4e", 0.2689, 0.1964, 0.4038], ["O", "4e", 0.2741, 0.0442, 0.1017], ["O", "4e", 0.4044, 0.6684, 0.8157], ["O", "4e", 0.4328, 0.094, 0.8032], ["O", "4e", 0.4428, 0.1106, 0.37]], "relaxed_in": "r²SCAN", "starting_structure": "a measured one from the Crystallography Open Database"}, "values": {"filled_shells": {"B 2p": {"electrons_per_atom": 1.1, "centre_eV": -4.46, "lower_mark_eV": -6.9, "upper_mark_eV": -2.5}, "O 2p": {"electrons_per_atom": 5.1, "centre_eV": -2.59, "lower_mark_eV": -5.8, "upper_mark_eV": -0.5}}, "shares_within_0.3_eV_of_the_valence_band_top_percent": {"O 2p": 96, "Ca 3d": 2, "the rest": 2}, "shares_within_0.3_eV_of_the_conduction_band_bottom_percent": {"Ca 3d": 5, "O 2p": 2, "B 2p": 2, "the rest": 91}, "shares_of_the_highest_filled_state_percent": {"O 2p": 97, "Ca 3d": 1, "B 2p": 1, "the rest": 1}, "shares_of_the_lowest_empty_state_percent": {"Ca 3d": 3, "B 2p": 1, "O 2p": 1, "the rest": 95}}, "ground_state": {"method": "r²SCAN", "program": "our DFT code", "energy_above_hull_meV_per_atom": 0, "magnetic_order": "none"}, "notes_on_the_results": {"notes": ["The rest of the states lies in shells that aren't named, such as most elements' outer s, or in no orbital, as between the atoms. At the conduction-band bottom it is so large that the named shells are a poor description. Most metals' empty p shells aren't projected on, so their neighbours' counts and shares take in part of that weight."]}, "run_times": {"this_property": ["Our DFT code, r²SCAN single point with density of states, 2 runs (72 atoms, 45 k-points, 275-point k-mesh for the density of states): 3.7 to 3.9 min each on 16 vCPUs (AMD EPYC).", "Of these, the runs added for the analysis of the shells (methods run: r²SCAN) used 59 vCPU-minutes.", "Of these, the runs added for the analysis of the band edges (methods run: r²SCAN) used 62 vCPU-minutes.", "A calculation may also rest on runs that weren't added for it."]}}